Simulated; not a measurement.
{"formula": "Sc3Sn7", "space_group": "Cmmm", "property": "orbital make-up of the electronic states", "method": {"name": "r²SCAN, with Löwdin's projections of the states", "program": "our DFT code", "known_error": "In our tests on 61 crystals, our DFT code and VASP agreed within 0.05 eV on a centre and 1 point on a share nine times in ten, but another choice of orbitals often changes a share by 10 to 60% of itself, and typically moves a centre by 0.1 eV, or by 0.3 for an early metal's d and 0.7 for a metal's p."}, "notes": ["Our DFT code projects the states on free atoms' orbitals, made orthogonal by Löwdin's method, and our own script averages over energy, so counts and shares are approximate.", "A shell's centre is the mean energy of the middle 80% of its filled states, over all its element's atoms, and its marks are the means around their 10% and 90% points. Its count includes its share of the bonds, so a formally empty shell has one too.", "Energies are from the Fermi level, and states are counted down to −17 eV. A shell may have gaps between its marks, so its centre is a mean and needn't be a level. Weight in a distant band can pull a mark far out, and the centre too.", "Densities of states are of both spins, and are converged to about 5%, except beside narrow peaks and in dips. Those at the Fermi level are averaged over about 0.1 eV, so beside a steep edge they take in its tail.", "The rest of the states lies in shells that aren't named, such as most elements' outer s, or in no orbital, as between the atoms. Most metals' empty p shells aren't projected on, so their neighbours' counts and shares take in part of that weight.", "The d shell of Sc is wide enough to take in part of the neighbours' states, so its weight in the filled states and at the Fermi level can be too high.", "These states are calculated without spin–orbit coupling, which would split Sn 5p.", "The remaining notes are on the crystal's structure and ground state.", "r²SCAN puts grey tin, the reference for Sn, about 0.1 eV per atom too far below white tin, the metal (against the real difference in Mehl et al., arXiv:2010.07168). So a metal's formation energy can be about 0.1 eV too high for each Sn atom, as our fit to measured intermetallics also finds, with a wide scatter. That changes its energy above the hull only where elemental Sn is a competing phase."], "structure": {"cell": {"a": 4.297, "b": 25.705, "c": 4.299}, "sites": [["Sc", "2a", 0, 0, 0], ["Sc", "4j", 0, 0.3106, 0.5], ["Sn", "2c", 0.5, 0, 0.5], ["Sn", "4i", 0, 0.211, 0], ["Sn", "4i", 0, 0.4019, 0], ["Sn", "4j", 0, 0.098, 0.5]], "relaxed_in": "r²SCAN", "starting_structure": "a calculated one, made by putting other elements into a structure from the Materials Project or the Crystallography Open Database and relaxing it with the learned potential PET-OMat"}, "values": {"filled_shells": {"Sc 3d": {"electrons_per_atom": 2.0, "centre_eV": -1.83, "lower_mark_eV": -5.9, "upper_mark_eV": -0.3}, "Sn 5s": {"electrons_per_atom": 1.5, "centre_eV": -7.32, "lower_mark_eV": -10.3, "upper_mark_eV": -2.5}, "Sn 5p": {"electrons_per_atom": 2.7, "centre_eV": -3.34, "lower_mark_eV": -8.1, "upper_mark_eV": -0.9}}, "states_at_the_fermi_level_per_eV_per_atom": 0.36, "mean_states_per_eV_per_atom_in_ranges_from_the_fermi_level": {"−1.5 to 0 eV": 0.5, "−0.3 to 0 eV": 0.41, "0 to 0.3 eV": 0.39, "0 to 1.5 eV": 0.64}, "shares_at_the_fermi_level_percent": {"Sc 3d": 43, "Sn 5p": 42, "Sn 5s": 11, "the rest": 4}, "states_at_the_fermi_level_per_eV_per_atom_of_its_element": {"Sc 3d": 0.51, "Sn 5s": 0.054, "Sn 5p": 0.21}}, "ground_state": {"method": "r²SCAN", "program": "our DFT code", "energy_above_hull_meV_per_atom": 44, "magnetic_order": "none"}, "notes_on_the_results": {"notes": ["Within 1.5 eV of the Fermi level the density of states, per eV and atom and averaged over about 0.1 eV, is highest (0.99) at +1.25 eV. Within 1.5 eV of the Fermi level it is lowest (0.35) at +0.05 eV."]}, "run_times": {"this_property": ["Our DFT code, r²SCAN single point with density of states (10 atoms, 648 k-points, 3,840-point k-mesh for the density of states): 60 s on 16 vCPUs (AMD EPYC)."]}}